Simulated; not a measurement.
{"formula": "La2Pt3AuGe4", "space_group": "P-4m2", "property": "plasma frequency and Fermi velocity", "method": {"name": "r²SCAN", "program": "The DFT code and BoltzTraP2 26.3.1", "known_error": "In our tests on 28 metals, its plasma frequencies missed the measured ones by 13% in the median and were mostly too high, most of all in the magnets Fe and FeSn, at 1.7 and 2.6 times the measured."}, "notes": ["BoltzTraP2 interpolated the bands from 270 irreducible k-points. The sums over the Fermi surface are at 300 K, without spin–orbit coupling. The plasma frequency is Drude's, unscreened. All electrons are taken to have one mean free path λ, which isn't calculated. Correlations that make electrons heavier are left out."], "values": {"plasma_frequency_eV": 4.77, "rms_fermi_velocity_1e5_m_per_s": 6.31, "resistivity_times_mean_free_path_1e-16_ohm_m2": 14.1, "lowest_plasma_frequency_eV": 3.49, "highest_plasma_frequency_eV": 5.3, "resistivity_times_mean_free_path_along_best_axis_1e-16_ohm_m2": 11.7, "resistivity_times_mean_free_path_along_worst_axis_1e-16_ohm_m2": 23.6}, "structure": {"cell": {"a": 4.44, "c": 10.039}, "sites": [["La", "2g", 0, 0.5, 0.2543], ["Pt", "1a", 0, 0, 0], ["Pt", "2g", 0, 0.5, 0.6172], ["Au", "1b", 0.5, 0.5, 0], ["Ge", "1c", 0.5, 0.5, 0.5], ["Ge", "1d", 0, 0, 0.5], ["Ge", "2g", 0, 0.5, 0.8648]], "relaxed_in": "r²SCAN", "starting_structure": "a calculated one from the Alexandria database"}, "ground_state": {"method": "r²SCAN", "program": "dft", "energy_above_hull_meV_per_atom": 17, "magnetic_order": "none"}, "notes_on_the_results": {"notes": ["The plasma frequency is 5.30 eV in the ab plane and 3.49 along c, with a root mean square of 4.77. On their own k-mesh, these sums have 0.43 states per eV and atom at the Fermi level.", "The resistivity times λ is 11.7 × 10⁻¹⁶ Ω m² in the ab plane and 23.6 along c, with a harmonic mean of 14.1."]}, "run_times": {"this_property": ["r²SCAN single point with band energies (10 atoms, 256 k-points, bands at 50 k-points): 32 s on 4 vCPUs (AMD EPYC).", "r²SCAN single point with band energies, 4 runs (10 atoms, 256 k-points): from 14 s (bands at 115 k-points) to 53 s (bands at 320 k-points) on 16 vCPUs (AMD EPYC), summing to 2.1 min.", "BoltzTraP2, band interpolation and Boltzmann transport, 3 runs (10 atoms, 6 bands): from 4 s (50 irreducible k-points) to 5 s (270 irreducible k-points) on 4 vCPUs (Intel Xeon), summing to 13 s.", "Together these used 37 vCPU-minutes."]}}